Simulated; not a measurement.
{"formula": "Sc10In3Sb3", "space_group": "P-62m", "property": "orbital make-up of the electronic states", "method": {"name": "r²SCAN, with Löwdin's projections of the states", "program": "our DFT code", "known_error": "In our tests on 61 crystals, our DFT code and VASP agreed within 0.05 eV on a centre and 1 point on a share nine times in ten, but another choice of orbitals often changes a share by 10 to 60% of itself, and typically moves a centre by 0.1 eV, or by 0.3 for an early metal's d and 0.7 for a metal's p."}, "notes": ["Our DFT code projects the states on free atoms' orbitals, made orthogonal by Löwdin's method, and our own script averages over energy, so counts and shares are approximate.", "A shell's centre is the mean energy of the middle 80% of its filled states, over all its element's atoms, and its marks are the means around their 10% and 90% points. Its count includes its share of the bonds, so a formally empty shell has one too.", "Energies are from the Fermi level, and states are counted down to −17 eV. A shell may have gaps between its marks, so its centre is a mean and needn't be a level. Weight in a distant band can pull a mark far out, and the centre too.", "Densities of states are of both spins, and are converged to about 5%, except beside narrow peaks and in dips. Those at the Fermi level are averaged over about 0.1 eV, so beside a steep edge they take in its tail.", "The rest of the states lies in shells that aren't named, such as most elements' outer s, or in no orbital, as between the atoms. Most metals' empty p shells aren't projected on, so their neighbours' counts and shares take in part of that weight.", "The d shell of Sc is wide enough to take in part of the neighbours' states, so its weight in the filled states and at the Fermi level can be too high.", "These states are calculated without spin–orbit coupling, which would split In 5p and Sb 5p."], "caution": "The crystal's structure or ground state is in some doubt; see the notes after the results.", "structure": {"cell": {"a": 8.416, "c": 6.088}, "sites": [["Sc", "3f", 0.2366, 0, 0], ["Sc", "3g", 0.7635, 0, 0.5], ["Sc", "4h", "1/3", "2/3", 0.2467], ["In", "3f", 0.6063, 0, 0], ["Sb", "3g", 0.3942, 0, 0.5]], "relaxed_in": "r²SCAN", "starting_structure": "a calculated one, made by putting other elements into a structure from the Materials Project or the Crystallography Open Database and relaxing it with the learned potential PET-OMat"}, "values": {"filled_shells": {"Sc 3d": {"electrons_per_atom": 1.8, "centre_eV": -1.41, "lower_mark_eV": -4.7, "upper_mark_eV": -0.2}, "In 5s": {"electrons_per_atom": 1.3, "centre_eV": -5.74, "lower_mark_eV": -6.7, "upper_mark_eV": -3.1}, "In 5p": {"electrons_per_atom": 2.9, "centre_eV": -1.74, "lower_mark_eV": -4.5, "upper_mark_eV": -0.6}, "Sb 5s": {"electrons_per_atom": 1.5, "centre_eV": -10.17, "lower_mark_eV": -10.6, "upper_mark_eV": -7.6}, "Sb 5p": {"electrons_per_atom": 3.9, "centre_eV": -3.37, "lower_mark_eV": -5.0, "upper_mark_eV": -1.7}}, "states_at_the_fermi_level_per_eV_per_atom": 0.51, "mean_states_per_eV_per_atom_in_ranges_from_the_fermi_level": {"−1.5 to 0 eV": 0.8, "−0.3 to 0 eV": 0.74, "0 to 0.3 eV": 0.58, "0 to 1.5 eV": 0.93}, "shares_at_the_fermi_level_percent": {"Sc 3d": 84, "In 5p": 7, "Sb 5p": 2, "the rest": 7}, "states_at_the_fermi_level_per_eV_per_atom_of_its_element": {"Sc 3d": 0.69, "In 5s": 0.005, "In 5p": 0.18, "Sb 5s": 0.007, "Sb 5p": 0.05}}, "ground_state": {"method": "r²SCAN", "program": "our DFT code", "energy_above_hull_meV_per_atom": 0, "magnetic_order": "ferromagnetic", "kind_of_order_is_decided_in_this_method": false}, "notes_on_the_results": {"notes": ["Within 1.5 eV of the Fermi level the density of states, per eV and atom and averaged over about 0.1 eV, is highest (1.32) at +1.00 eV. Within 1.5 eV of the Fermi level it is lowest (0.51) at the lower end of that range.", "The remaining notes are on the crystal's structure and ground state.", "The magnetic order is undecided, since a rougher run with opposed spins, which are slight within the atomic spheres, ended near or below parallel spins and wasn't followed up. DFT often gives a metal weak moments that the real one lacks, so this one's may not be real."]}, "run_times": {"this_property": ["Our DFT code, r²SCAN single point with density of states (16 atoms, 150 k-points, 891-point k-mesh for the density of states, spin-polarised): 88 s on 16 vCPUs (AMD EPYC)."]}}